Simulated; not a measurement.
{"formula": "AuCrO4", "space_group": "P2_1/m", "property": "dielectric response", "method": {"name": "PBEsol+U (U = 2.5 eV on Au and 2.8 eV on Cr) perturbation theory, at 0 K, in its magnetic order", "program": "dft", "known_error": "In our tests of PBEsol on magnetic insulators, nearly all with a U, the electronic permittivity was typically 17% above the measured one (17 crystals, whose mean errors ran from 5 to 40%), and the static one typically 15% off, mostly too high, and at worst by about 43% (19, many measured at room temperature), but no tested crystal was made of layers or chains or had a moment on a 4d or 5d metal."}, "notes": ["The values leave out spin–orbit coupling.", "The remaining notes are on the crystal's structure and ground state.", "r²SCAN+U can choose the wrong magnetic order, or give one to a crystal that really has none."], "caution": "Some of these results are doubtful; see the notes after them.", "structure": {"cell": {"a": 4.864, "b": 7.319, "c": 5.204, "beta": 109.3}, "sites": [["Au", "2a", 0, 0, 0], ["Cr", "2e", 0.4028, 0.25, 0.6985], ["O", "2e", 0.364, 0.25, 0.3827], ["O", "2e", 0.7768, 0.25, 0.8964], ["O", "4f", 0.2561, 0.0619, 0.7706]], "relaxed_in": "r²SCAN+U (U = 1 eV on Cr)", "starting_structure": "a calculated one from the Alexandria database"}, "values": {"static_permittivity": null, "electronic_permittivity": null, "ionic_permittivity": null, "refractive_index": null, "principal_refractive_indices": null, "birefringence": null, "reflectance_below_the_gap": null, "electronic_polarisability_Å3_per_formula_unit": null, "static_permittivity_tensor": null, "electronic_permittivity_tensor": null, "born_charges_e": null, "infrared_active_frequencies_cm-1": null, "permittivity_that_each_adds": null, "other_optical_frequencies_cm-1": null, "highest_polar_longitudinal_frequency_cm-1": null}, "ground_state": {"method": "r²SCAN+U", "program": "dft", "energy_above_hull_meV_per_atom": 86, "magnetic_order": "antiferromagnetic"}, "notes_on_the_results": {"notes": ["In r²SCAN+U the gap is under 0.3 eV, so the crystal was relaxed again in PBEsol+U, with a U of 2.5 eV on Au and 2.8 eV on Cr. These results are for that crystal, and the structure that is given is the one from which it began. The new cell is 2.4% larger, and its gap on the k-mesh is 0.24 eV.", "The numbers that follow are only as calculated, and are too unsure to count as results. In PBEsol+U the least direct gap is only 0.25 eV, under our limit of 0.3 eV, below which the response to a field may not be converged. The response to a field didn't converge with the k-points. The DFT code puts the error of ε∞ at 9.5.", "The k-mesh may be coarse for the vibrations. It wasn't refined further, since a small error in their forces would change the static permittivity by under 4%.", "Electronic permittivity ε∞, with the ions held: 152.26 along b, and from 4.93 to 9.99 in the plane of a and c, with a mean of 55.73. Well below the gap and above the vibrations, the mean gives a refractive index of 7.465, and the birefringence is 10.119. Light that passes straight through the layers has indices of 3.153 and 12.339, which differ by 9.187. The least direct gap is only 0.25 eV in PBEsol+U, whose gaps are usually too narrow, so the electronic permittivity and the figures that grow with it may be too large. In our tests r²SCAN's ε∞ was 7% above measurement in GaAs, but 29% in Cu₂O, whose band edge has d states.", "Born charges in e, as means over directions: Au +2.21 (principal values +1.17, +1.73 and +3.73), Cr +4.58 (principal values +3.05, +4.97 and +5.74), O1 −1.35 (principal values −3.23, −0.72 and −0.09), O2 −2.49 (principal values −5.65, −1.75 and −0.08), O3 −1.48 (principal values −3.22, −1.02 and −0.19).", "Static permittivity, with the ions free and the cell held: 155 along b, and from 6.69 to 19.0 in the plane of a and c, with a mean of 60.1. For a field straight across the layers the static permittivity is 6.89. Of the 4.33 that the ions add to the mean permittivity, 1.28 comes from the vibration at 604 cm⁻¹ (kinetic energy 76% O and 24% Cr), 1.00 from that at 104 cm⁻¹ (62% Au, 22% O and 16% Cr) and 0.38 from that at 195 cm⁻¹ (73% Au and 18% O). The polar vibrations' mean frequency, weighted by what each adds and taken over inverse squares, is 176 cm⁻¹. That leaves out those under 104 cm⁻¹, which together add only 0.03.", "Optical vibrations at Γ, without the longitudinal shift, run from 59 to 973 cm⁻¹, and number 33. The lowest optical vibration's kinetic energy is 79% Au and 18% O, and the highest one's 72% O and 28% Cr. With the field that a long polar wave brings, the highest frequency in any direction is 1019 cm⁻¹.", "The remaining notes are on the crystal's structure and ground state.", "The crystal's relaxation began in space group Cmcm with 12 atoms in the primitive cell, and didn't keep that symmetry.", "Where a spin is spread over several atoms, as here, the gap in r²SCAN+U was mostly from a tenth to nearly all of HSE06's in our tests."]}, "run_times": {"this_property": ["PBEsol+U single point (24 atoms, 36 k-points, spin-polarised): 18 s on 4 vCPUs (Intel Xeon).", "PBEsol+U single point (24 atoms, 128 k-points, spin-polarised): 41 s on 16 vCPUs (Intel Xeon).", "PBEsol+U relaxation, 2 runs (24 atoms, spin-polarised): 56 s (112 k-points, 2 steps) and 57 s (60 k-points, 10 steps) on 16 vCPUs.", "PBEsol+U single point with band energies, 4 runs (24 atoms, 112 k-points, spin-polarised): from 37 s (bands at 23 k-points) to 68 s (bands at 108 k-points) on 16 vCPUs (Intel Xeon), summing to 3.1 min.", "PBEsol+U DFPT Γ-point phonons, permittivity and Born charges with their ground state (24 atoms, 112 k-points, spin-polarised): 2.8 h on 32 vCPUs (Intel Xeon).", "PBEsol+U DFPT permittivity and Born charges with their ground state (24 atoms, 420 k-points, spin-polarised): 2.4 h on 32 vCPUs (Intel Xeon).", "Together these used 166 vCPU-hours."]}}